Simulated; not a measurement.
{"formula": "BaMn(AsO4)2", "space_group": "C2/m", "property": "lattice thermal conductivity", "of": {"temperature_K": 300}, "method": {"name": "the phonons' Boltzmann equation with three-phonon, four-phonon and isotope scattering but none by spins, and wave-like tunnelling between branches, on forces from r²SCAN+U", "program": "The DFT code, phono3py 4.13 and FourPhonon 1.3, with our own scripts for the force constants", "known_error": "In our test of r²SCAN near 300 K on 44 crystals that are bonded in three dimensions, it lay typically 13% above single crystals' measured values and 50% above polycrystals', and one in ten was off by a factor of 2. None of those was a metal or a magnet, or held hydrogen."}, "notes": ["The crystal is taken as perfectly ordered, and any mixing of its elements on one kind of site, as in a solid solution, would usually lower the conductivity, and greatly if their masses differ widely.", "The conductivity is a mean over directions, for the perfect lattice as it is at 0 K, whether or not that survives to this temperature.", "The force constants were fitted to the forces in 58 randomly displaced supercells, with Born charges found by perturbation theory with PBEsol+U, on the crystal as relaxed in that, with a U of 3.9 eV on Mn.", "The strongest bonds set the cubic forces' share, which says little of a loosely held atom.", "The carriers' medians are weighted by the heat that each mode carries, and that of the free path needn't be the product of the other two. These medians follow whichever modes still carry the heat, so more scattering can raise them.", "The carriers' speed along a direction is only its part that way, and the figures that name no direction are of the mean.", "Branches are counted from the lowest at each wavevector.", "The phonons' mesh has 630 wavevectors, and a listed mode's share of the heat is that of all its equivalent wavevectors together. The modes nearest Γ also stand for the longer waves that the mesh misses, so their shares, and those of the lowest frequencies, depend on the mesh. The four-phonon rates are sampled at random, so the lifetime and share of a mode that is scattered mostly that way can be far off.", "Tunnelling between branches is in the conductivity, and is left out of the shares of the heat and of the medians.", "An element's sites are numbered in the order in which the structure lists them.", "The heat capacity and the diffusivity too are the vibrations' alone.", "Wavevectors q are in the reciprocal axes of the conventional cell.", "The remaining notes are on the crystal's structure and ground state.", "In our tests on oxides, the gap in r²SCAN with a U missed measured ones by 0.5 eV on average, and was about as often too wide as too narrow.", "r²SCAN+U can choose the wrong magnetic order, or give one to a crystal that really has none."], "caution": "Some of these results are doubtful; see the notes after them.", "structure": {"cell": {"a": 8.114, "b": 5.345, "c": 7.764, "beta": 94.96}, "sites": [["Ba", "2a", 0, 0, 0], ["Mn", "2c", 0, 0, 0.5], ["As", "4i", 0.3717, 0, 0.6922], ["O", "4i", 0.2302, 0, 0.521], ["O", "4i", 0.3149, 0, 0.8927], ["O", "8j", 0.0029, 0.244, 0.3214]], "relaxed_in": "r²SCAN+U (U = 1.7 eV on Mn)", "starting_structure": "a calculated one from the Alexandria database"}, "values": {"conductivity_W_per_m_K": 2.5, "conductivity_by_axis_W_per_m_K": {"a": 2.2, "b": 3.7, "c": 1.5}, "principal_conductivities_W_per_m_K": [1.4, 2.2, 3.7], "isotopically_pure_conductivity_W_per_m_K": 2.5, "conductivity_in_100_nm_grains_W_per_m_K": 2.1, "conductivity_by_axis_within_one_100_nm_grain_W_per_m_K": {"a": 1.9, "b": 3.3, "c": 1.2}, "frequency_below_which_heat_is_carried_in_100_nm_grains_cm-1": {"50%": 140, "90%": 390}, "percent_of_heat_by_the_lowest_three_branches_in_100_nm_grains": 37, "lattice_thermal_diffusivity_mm2_per_s": 1.1, "isochoric_heat_capacity_MJ_per_m3_K": 2.15, "heat_carriers": {"median_free_path_nm": 3.2, "median_speed_km_per_s": 2.4, "median_lifetime_ps": 1.4, "percent_of_heat_capacity_that_carries_half_the_heat": 4.9}, "heat_carriers_along_the_best_direction": {"median_speed_km_per_s": 2.3, "median_lifetime_ps": 1.1, "percent_of_heat_capacity_that_carries_half_the_heat": 4.2}, "heat_carriers_along_the_worst_direction": {"median_speed_km_per_s": 1.7, "median_lifetime_ps": 4.6, "percent_of_heat_capacity_that_carries_half_the_heat": 0.48}, "frequency_below_which_heat_is_carried_cm-1": {"50%": 98, "90%": 358}, "percent_of_heat_by_frequency_cm-1": {"0 to 50": 31, "50 to 100": 19, "100 to 150": 8, "150 to 200": 7, "200 to 250": 10, "250 to 300": 7, "300 to 350": 7, "350 to 400": 3, "400 to 450": 1, "450 to 500": 2, "over 500": 5}, "percent_of_heat_by_branch": {"1": 10, "2": 18, "3": 17, "4": 4, "5": 4, "6": 2, "7 to 36": 45}, "modes_that_carry_the_most_heat": [{"branch": 3, "at": "q = (0, 1/9, 0)", "equivalent_wavevectors": 2, "frequency_cm-1": 44, "speed_km_per_s": 5.6, "lifetime_ps": 23, "percent_of_heat": 4.7}, {"branch": 3, "at": "q = (0, 0, 1/7)", "equivalent_wavevectors": 2, "frequency_cm-1": 31, "speed_km_per_s": 5.1, "lifetime_ps": 20, "percent_of_heat": 2.8}, {"branch": 2, "at": "q = (1/5, 0, 0)", "equivalent_wavevectors": 2, "frequency_cm-1": 24, "speed_km_per_s": 2.8, "lifetime_ps": 40, "percent_of_heat": 2.5}, {"branch": 3, "at": "q = (1/5, 0, −1/7)", "equivalent_wavevectors": 2, "frequency_cm-1": 53, "speed_km_per_s": 5.1, "lifetime_ps": 11, "percent_of_heat": 1.8}, {"branch": 3, "at": "q = (1/5, 0, 0)", "equivalent_wavevectors": 2, "frequency_cm-1": 38, "speed_km_per_s": 4.7, "lifetime_ps": 9.9, "percent_of_heat": 1.8}, {"branch": 1, "at": "q = (1/5, 0, −1/7)", "equivalent_wavevectors": 2, "frequency_cm-1": 27, "speed_km_per_s": 2.5, "lifetime_ps": 34, "percent_of_heat": 1.4}, {"branch": 2, "at": "q = (1/5, 1/9, 0)", "equivalent_wavevectors": 4, "frequency_cm-1": 34, "speed_km_per_s": 2.9, "lifetime_ps": 13, "percent_of_heat": 1.4}, {"branch": 3, "at": "q = (1/5, 1/9, 0)", "equivalent_wavevectors": 4, "frequency_cm-1": 55, "speed_km_per_s": 4.2, "lifetime_ps": 5.8, "percent_of_heat": 1.3}], "heat_capacity_weighted_anharmonic_linewidth_percent_of_frequency": 3.3, "cubic_forces_at_classical_thermal_displacements_percent_of_harmonic": 15, "four_phonon_percent_of_heat_carrying_phonons_scattering": 20, "tunnelling_percent_of_conductivity": 13}, "ground_state": {"method": "r²SCAN+U", "program": "dft", "energy_above_hull_meV_per_atom": 3, "magnetic_order": "antiferromagnetic"}, "notes_on_the_results": {"notes": ["The direction of the lowest principal value lies 12° from the normal to a and b.", "The forces are those of the antiferromagnetic state that was calculated, at 0 K. Its spins then have less symmetry than the crystal, so the fit averages the force constants over their domains, and misses the harmonic forces by 0.5%. Heat that the spins carry is left out, and so is their scattering of phonons. That scattering would lower the lattice's part, above all where the spins are disordered. In our test at 300 K, MnF₂, MnO and MnTe, and NiO and Fe₂O₃ with a U, came out at 0.7 to 1.4 times their measured conductivities, but Cr₂O₃ at 3.4 times.", "The conductivity would be 29% higher without four-phonon scattering, and unchanged in the relaxation-time approximation.", "Our own correction for the longest sound waves, which phono3py's mesh samples poorly, gives 10% of the conductivity.", "The grains' walls are taken to scatter every phonon. The conductivity in grains includes 0.32 W/(m K) of tunnelling, which was calculated again with the walls' scattering added to the modes' widths. The values by axis within one grain include tunnelling.", "Tunnelling isn't calculated again for the mean values without four-phonon scattering and with one isotope of each element, but is held at 0.32 W/(m K).", "By the fitted force constants, the lowest optical mode at Γ is 67 cm⁻¹, moving the atoms mostly along b, with 67% of its kinetic energy on Ba, 18% on O (11% on O2) and 11% on As; and the lowest mode of the waves that double the cell, at q = (1, 0, 1/2), is 13 cm⁻¹, moving the atoms mostly along b, with 69% of its kinetic energy on Ba and 29% on O (20% on O3). Under 40 cm⁻¹ the fit can be off by tens of cm⁻¹, and can hide a weak instability. A mode can be low because its atoms are heavy, so these shares needn't show which atom is held most loosely.", "In its harmonic spectrum, by frozen waves, a mode at Γ or on the zone's boundary is too soft, beside the calculation's noise, to be sure of its frequency or that it's real."]}, "run_times": {"this_property": ["Drawing of randomly displaced supercells: 3 s on 4 vCPUs (AMD EPYC).", "r²SCAN+U single point, 30 runs (spin-polarised): from 15 s (72 atoms, 4 k-points) to 64 s (120 atoms, 2×2×2 k-mesh) on 16 vCPUs, summing to 15 min.", "r²SCAN+U single point, 32 runs (spin-polarised): from 28 s (72 atoms, 4 k-points) to 4.7 min (120 atoms, 6 k-points) on 4 vCPUs, summing to 50 min.", "PBEsol+U single point (24 atoms, 45 k-points, spin-polarised): 28 s on 4 vCPUs (Intel Xeon 6975P-C).", "PBEsol+U single point (24 atoms, 128 k-points, spin-polarised): 18 s on 16 vCPUs (AMD EPYC).", "PBEsol+U relaxation (24 atoms, 45 k-points, spin-polarised, 6 steps): 49 s on 4 vCPUs (Intel Xeon 6975P-C).", "PBEsol+U single point with band energies, 2 runs (24 atoms, 128 k-points, spin-polarised): 40 s (bands at 97 k-points) and 41 s (bands at 147 k-points) on 16 vCPUs.", "PBEsol+U single point with band energies (24 atoms, 128 k-points, bands at 30 k-points, spin-polarised): 1.9 min on 4 vCPUs (Intel Xeon Platinum 8259CL).", "PBEsol+U DFPT permittivity and Born charges with their ground state (24 atoms, 54 k-points, 96-point k-mesh for the field's response in a reduced basis, spin-polarised): 3.8 min on 16 vCPUs (AMD EPYC).", "phono3py and FourPhonon, phonon Boltzmann transport with three-phonon scattering and randomly sampled four-phonon processes, after a fit of force constants to given forces (12 atoms, 630 three-phonon q-points): 6.6 min on 16 vCPUs (Intel Xeon).", "Together these used 11 vCPU-hours."]}}